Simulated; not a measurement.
{"material": "amorphous Fe₂₉Co₂₈B₂₆P₁₇", "nominal_atomic_percent": {"B": 26.0, "Co": 28.0, "Fe": 29.0, "P": 17.0}, "how_its_cells_were_made": "The learned potential PET-OMat-S 1.0 cooled 4 melts of about 100 atoms (starting temperature 2300 to 2500 K) at 64 to 69 K/ps, with its pressure corrected to DFT's, to 45% of their starting temperature, and then to 300 K in a few ps. VASP, in r²SCAN at one k-point, with collinear spin from a ferromagnetic start, then relaxed each glass's atoms and volume at 0 K. So fast a quench leaves more disorder than a real glass has, and the composition may really crystallise or unmix.", "cell": "Number 4 of 4. One cell's values scatter about the glass's.", "atoms_in_the_cell": {"B": 27, "Co": 29, "Fe": 30, "P": 18}, "structure": {"method": "A learned potential's quench, relaxed in r²SCAN by VASP.", "cubic_cell_side_angstrom": 10.054, "positions_angstrom": {"B": [[0.1, 1.41, 0.21], [5.89, 8.79, 1.3], [4.45, 6.87, 3.6], [1.3, 6.33, 2.68], [6.46, 1.39, 8.79], [9.77, 6.56, 7.11], [0.41, 6.21, 4.18], [1.7, 1.23, 9.33], [8.99, 0.37, 7.67], [4.88, 9.18, 8.54], [7.2, 3.63, 6.46], [4.42, 9.07, 6.84], [7.92, 1.26, 5.1], [2.12, 4.33, 8.2], [4.41, 3.15, 9.83], [8.53, 1.86, 1.36], [3.39, 8.1, 4.26], [7.15, 3.56, 9.94], [7.48, 8.34, 5.67], [6.88, 6.72, 5.94], [4.78, 0.82, 9.28], [0.78, 7.2, 5.75], [3.32, 7.85, 2.55], [7.35, 0.46, 1.21], [7.99, 9.95, 6.28], [5.98, 2.78, 2.99], [4.15, 9.58, 5.13]], "Co": [[8.32, 0.94, 9.54], [7.47, 3.75, 1.99], [4.2, 3.0, 2.17], [4.04, 9.03, 0.54], [6.45, 8.38, 7.39], [1.11, 4.46, 3.37], [1.93, 7.6, 1.26], [4.58, 1.33, 4.21], [3.1, 5.57, 2.24], [9.28, 10.04, 1.88], [2.61, 9.81, 3.68], [5.43, 4.82, 3.33], [5.69, 7.25, 9.52], [9.89, 7.25, 9.33], [1.89, 5.6, 9.85], [7.49, 1.46, 3.09], [8.11, 5.32, 6.87], [2.59, 8.38, 6.06], [9.21, 5.98, 2.53], [9.26, 8.56, 6.98], [3.22, 2.54, 8.18], [6.4, 2.71, 4.95], [3.36, 1.55, 0.33], [5.55, 4.65, 0.5], [5.64, 4.9, 6.16], [2.98, 9.99, 8.42], [6.32, 9.98, 5.14], [4.92, 9.07, 3.12], [0.47, 2.26, 2.04]], "Fe": [[8.93, 3.11, 5.38], [0.37, 4.97, 5.84], [4.11, 4.98, 8.46], [2.93, 4.05, 6.12], [2.16, 2.24, 4.08], [8.87, 6.95, 5.13], [10.03, 0.91, 5.7], [5.18, 6.97, 1.78], [0.69, 8.17, 3.56], [7.58, 4.93, 4.48], [9.13, 3.29, 0.1], [8.73, 9.43, 4.36], [0.04, 4.84, 8.29], [4.98, 7.58, 5.47], [5.2, 0.85, 7.25], [3.76, 7.59, 8.13], [0.07, 2.04, 8.05], [1.77, 6.26, 7.4], [2.81, 1.04, 6.09], [7.7, 7.79, 1.05], [6.09, 2.04, 0.68], [6.8, 7.27, 3.78], [2.44, 6.27, 4.69], [7.84, 5.55, 9.63], [5.86, 3.26, 8.27], [6.39, 9.63, 9.68], [1.4, 3.18, 9.74], [0.41, 9.73, 9.01], [1.63, 10.0, 1.19], [7.62, 1.71, 7.1]], "P": [[4.61, 2.71, 6.23], [0.6, 0.58, 3.54], [3.91, 6.15, 0.25], [9.21, 3.53, 3.23], [8.24, 8.7, 8.96], [9.93, 5.3, 0.52], [2.2, 3.61, 1.63], [9.87, 7.96, 1.47], [3.34, 4.19, 3.96], [1.9, 8.07, 9.21], [6.37, 6.13, 7.88], [7.11, 9.35, 2.85], [1.1, 2.81, 6.15], [7.03, 5.84, 1.95], [8.3, 3.49, 8.17], [1.16, 9.64, 6.98], [3.77, 6.09, 6.49], [3.83, 0.77, 2.24]]}}, "density": {"method": "The volume that VASP's r²SCAN gave after the learned potential's quench.", "known_error": "Against 31 measured amorphous metals it was 3% high on average, and its root-mean-square error in a change was 9%.", "g_per_cm3": 6.92}}